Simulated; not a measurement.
{"formula": "EuHBr", "space_group": "P4/nmm", "property": "effective masses", "method": {"name": "r²SCAN without spin–orbit coupling or phonons, as the bare bands' conductivity masses, averaged over each edge's carriers at 300 K", "program": "The DFT code and BoltzTraP2 26.3.1", "known_error": "We have no test on magnets or on bands as narrow as its holes', whose masses depend strongly on the functional, and whose real carriers often hop as small polarons."}, "notes": ["A carrier's mass is the harmonic mean over directions.", "The distance to the next band is the least at one k-point, among the states within 0.1 eV of the edge.", "A density-of-states mass is that of one band with both spins which would hold as many carriers.", "Spin–orbit coupling on its heavy atoms can change the masses markedly.", "The moments are held in their order, which a real crystal may have lost at 300 K. Another order, even of nearly the same energy, can halve or double a heavy mass.", "Values are capped at 50 mₑ. A heavier mass is only rough, and the interpolation's noise can make it far too light.", "r²SCAN puts europium's filled 4f states too high, so the holes here may be theirs where a real crystal's aren't.", "Coordinates of k are in the reciprocal axes of the conventional cell.", "The remaining notes are on the crystal's structure and ground state.", "r²SCAN can make the volume of a compound of divalent Eu 5% too small.", "r²SCAN puts europium's filled 4f states too high, so the real gap may be much wider than r²SCAN's.", "r²SCAN can choose the wrong magnetic order, or give one to a crystal that really has none."], "caution": "Some of these results are doubtful; see the notes after them.", "structure": {"origin_choice": 2, "cell": {"a": 4.138, "c": 7.271}, "sites": [["Eu", "2c", 0.25, 0.25, 0.1841], ["H", "2a", 0.75, 0.25, 0], ["Br", "2c", 0.25, 0.25, 0.6541]], "relaxed_in": "r²SCAN", "starting_structure": "a calculated one from the Open Quantum Materials Database"}, "values": {"electron_mass_mₑ": 0.61, "electron_masses_by_direction_mₑ": {"in the ab plane": 0.48, "along c": 1.4}, "electron_density_of_states_mass_mₑ": 0.42, "effective_density_of_conduction_states_at_300_K_per_cm3": 6.8e+18, "conduction_bottom_at": "Z", "distance_to_the_next_conduction_band_of_its_spin_eV": 0.9, "distance_to_the_conduction_bottom_of_the_other_spin_eV": 0.47, "hole_mass_mₑ": 41, "hole_masses_by_direction_mₑ": {"in the ab plane": 36, "along c": "over 50"}, "hole_density_of_states_mass_mₑ": 36, "effective_density_of_valence_states_at_300_K_per_cm3": 5.4e+21, "valence_top_at": "near k = (0.32, 0, 0)", "distance_to_the_next_valence_band_of_its_spin_eV": 0.0, "distance_to_the_valence_top_of_the_other_spin_eV": 2.93}, "ground_state": {"method": "r²SCAN", "program": "dft", "energy_above_hull_meV_per_atom": 0, "magnetic_order": "ferromagnetic"}, "notes_on_the_results": {"notes": ["Holes, whose edge lies at a point near k = (0.32, 0, 0): 36.1 mₑ in the ab plane and 58 along c, with a harmonic mean of 41.2. Their density-of-states mass, that of one band with both spins which would hold as many carriers as all their valleys do, is 35.9 mₑ. At the edge's own wavevector, the next band of its spin lies 0.01 eV lower. Among the states within 0.1 eV of the edge, that vertical distance falls to zero. The other spin's edge lies about 2.93 eV lower.", "HSE06 puts the valence top near k = (0.4, 0, 0), so the holes' masses may differ from these.", "The gap of these bands, 0.68 eV, is well under HSE06's, 2.48, so their edges may be other states than the real ones, or have other shapes."]}, "run_times": {"this_property": ["r²SCAN single point with band energies, 4 runs (6 atoms, 512 k-points, spin-polarised): from 11 s (bands at 1 k-point) to 18 s (bands at 81 k-points) on 4 vCPUs (AMD EPYC), summing to 63 s.", "r²SCAN single point with band energies, 3 runs (6 atoms, 512 k-points, spin-polarised): from 9 s to 15 s (both of those: bands at 320 k-points) on 16 vCPUs (AMD EPYC), summing to 35 s.", "BoltzTraP2, band interpolation and Boltzmann transport (6 atoms, 16 bands, 237 irreducible k-points): 29 s on 4 vCPUs (Intel Xeon).", "Together these used 15 vCPU-minutes."]}}